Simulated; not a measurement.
{"formula": "Mg3Pt4Ga", "space_group": "I4/mmm", "property": "electric field gradients and quadrupole couplings", "method": {"name": "r²SCAN", "program": "dft", "known_error": "These runs use's own PAW data, which differ from the ground state's."}, "notes": ["The gradients are for atoms at rest. Vzz is the tensor's principal value of largest size. A coupling is the size of eQVzz/h, for the isotope's tabulated quadrupole moment Q (Stone, IAEA, INDC(NDS)-0833, 2021). A site's number counts its element's sites in the structure's order.", "Spin–orbit coupling is left out, which can move the gradients at and beside Pt. In our tests it moved some heavy elements' by next to nothing, and Bi's in Bi₂Se₃ by over half.", "We haven't compared a gradient at Pt with measurement, so the known error doesn't cover it."], "caution": "Some of these results are doubtful; see the notes after them.", "structure": {"cell": {"a": 4.127, "c": 14.275}, "sites": [["Mg", "2a", 0, 0, 0], ["Mg", "4e", 0, 0, 0.2488], ["Pt", "8g", 0, 0.5, 0.1201], ["Ga", "2b", 0, 0, 0.5]], "relaxed_in": "r²SCAN", "starting_structure": "a calculated one from the Alexandria database"}, "values": {"sites": {"Mg1": {"Vzz_1e21_V_per_m2": -1.0, "asymmetry": 0.0, "isotope": "25Mg", "quadrupole_coupling_size_MHz": 4.83, "highest_NQR_line_MHz": 1.45}, "Mg2": {"Vzz_1e21_V_per_m2": -0.67, "asymmetry": 0.0, "isotope": "25Mg", "quadrupole_coupling_size_MHz": 3.21, "highest_NQR_line_MHz": 0.964}, "Pt": {"Vzz_1e21_V_per_m2": 18.4, "asymmetry": 0.17, "Vzz_axis": "along c"}, "Ga": {"Vzz_1e21_V_per_m2": -0.63, "asymmetry": 0.0, "isotope": "69Ga", "quadrupole_coupling_size_MHz": 2.62, "highest_NQR_line_MHz": 1.31}}}, "ground_state": {"method": "r²SCAN", "program": "dft", "energy_above_hull_meV_per_atom": 0, "magnetic_order": "none"}, "notes_on_the_results": {"notes": ["By Löwdin's projections in the DFT code, Pt's d orbitals hold 9.27 electrons, and dxy + dx²−y² − (dxz + dyz)/2 − dz² is −0.08, with z along the axis of Vzz. These counts move charge from anions to cations, so they compare only between sites with like neighbours, and to about 0.03 electron. A positive imbalance makes Vzz more positive, but uneven p orbitals, which aren't counted, often outweigh it.", "The gradient at Pt is what is left of large parts that cancel.", "At Mg1, Mg2 and Ga, a coarser mesh of k-points may change the gradient by up to a quarter, or by 0.04 × 10²¹ V/m² where it is small."]}, "run_times": {"this_property": ["r²SCAN single point with electric field gradients (8 atoms, 3,200 k-points): 2.6 min on 4 vCPUs (Intel Xeon).", "r²SCAN single point with electric field gradients on a coarser k-mesh as a check (8 atoms, 1,728 k-points): 39 s on 4 vCPUs (Intel Xeon).", "r²SCAN single point (8 atoms, 800 k-points): 19 s on 4 vCPUs (AMD EPYC).", "Together these used 14 vCPU-minutes."]}}